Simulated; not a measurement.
{"step": "CH3CH* → CH3C* + H*", "face": "RuAl(100)", "about": "Part of a network of reactions for the thermal atomic layer deposition of RuAl on itself. The slab was cut from the crystal at rev-vdW-DF2's lattice (a = 2.993 Å), and is 8.8 Å thick, with its lowest 57% of atoms held and Al outermost. In rev-vdW-DF2 it had the lowest surface energy of 8 endings of 5 low-index faces that aren't polar, each in its smallest cell, at chemical potentials midway between those of the film's equilibria with its two neighbouring solids. In rev-vdW-DF2's tests of this slab with Cl, CO and an adatom, a finer k-mesh than the energies' moved an energy of adsorption by up to 0.02 eV (0.9%), a wider cell (where the site was the same) by 0.02 eV (0.9%), and more held layers by 0.02 eV (1.2%), where the percentages are of those energies' mean size.", "method": "Plane-wave PAW DFT in our DFT code. rev-vdW-DF2 made the structures and vibrations, from starts that learned potentials proposed, and r²SCAN+rVV10, optB88-vdW and RPBE are single points on those structures. optB88-vdW is close kin to rev-vdW-DF2, so their agreement shows little, and RPBE has no dispersion, so it binds large fragments too weakly. A star marks what is adsorbed. Each fragment is alone in its cell on a clean face, where a film that grows is crowded and rough. Energies are electronic, with no zero-point energy unless they say so. The slab is Al48Ru36, with its lowest 48 atoms held, in a cell of 1.07 nm² by 25 Å, with a dipole correction. Its k-mesh is 2×2 shifted for structures and 3×3 for energies, which are extrapolated from a Gaussian smearing of 0.2 eV. Each energy had a search for lower electronic states. rev-vdW-DF2's also tested for a magnet, and the other methods have spin only where it found one. Wavenumbers are with the slab held still, so by the reduced mass the stretch of a bond to one of its atoms is too low, by up to about half where that atom is much the lighter. Reactants and products are each at their lowest found, and apart, from runs that aren't among those timed here. Atoms count as bonded within 1.22 times the sum of their covalent radii plus 0.1 Å, and hollows of different stacking aren't told apart.", "search": "The learned potential PET-MAD began 18 scans and 40 guesses with the bonds half made, and refined the lowest, which it also tried at 24 other places. Another learned potential climbed from 32 copies of the lowest tops. DFT tried 3 of the lowest paths, and a lower one may exist. Moves between sites and conformers are taken to be faster than the step. One calculator jumped between all these structures, which is the likely cause of any warning on its trajectory's energy.", "known_errors": ["Against 15 barriers of small molecules on Ru, Rh, Ir and NiAl, derived from measurements (three are those of functionals that match molecular beams, one of them RPBE), the mean absolute error was 0.41 eV (46% of the mean size) in rev-vdW-DF2, 0.50 (55%) in r²SCAN+rVV10, 0.35 (39%) in optB88-vdW and 0.16 (18%) in RPBE. On average rev-vdW-DF2 put the 7 from the gas 0.56 eV (77%) too low, the 5 splittings on the surface 0.29 eV (31%) too low and the 3 recombinations 0.28 eV (22%) too high. In rev-vdW-DF2, 29 differences between them of over 0.2 eV (0.87 on average) were 58% off, and 86% had the right sign. So rev-vdW-DF2 missed our pass mark (0.2 eV and 25%, with differences under 50% off and 85% right in sign). RPBE met it. Trends between faces are barely tested. No measured case had a halogen, a precursor or a large ligand, or was on Mo or a silicide.", "A random 162 steps were searched again on PET-MAD alone, about three times as hard and from another seed. In rev-vdW-DF2 its top was over 0.1 eV lower (about 14% of a typical barrier) in 24, and that much higher in 11. Only 10 of the lower ones were converged saddles that lead to the products, and those were at most 0.5 eV lower.", "As a test of the program alone, VASP made r²SCAN+rVV10 single points on the same structures for 1099 steps of smaller fragments without spin. Its barriers differed from our DFT code's by a mean 0.004 eV (0.6% of their mean size), and by at most 0.03."], "outcome": "The top is a saddle that was converged on DFT's forces, with a negative curvature along its mode. DFT relaxations from its two sides gave the structures before and after it. Those could stop at 0.05 eV/Å, so either may be a shelf and no true minimum.", "top_above_the_reactants_eV": {"rev-vdW-DF2": 1.44, "r²SCAN+rVV10": 1.39, "optB88-vdW": 1.52, "RPBE": 1.69, "range": "0.30 eV, 20% of their mean size (0.13 eV without RPBE)"}, "reaction_energy_eV": {"rev-vdW-DF2": 0.76, "r²SCAN+rVV10": 0.84, "optB88-vdW": 0.76, "RPBE": 0.88, "range": "0.12 eV, 15% of their mean size (0.08 eV without RPBE)", "signs": "agree"}, "rates": {"about": "By transition-state theory, at kT/h over the highest in free energy of the top and the two sides, with no tunnelling, diffusion or count of equivalent paths. Where two fragments meet, a constant is per site, and is to be multiplied by both coverages. The adsorbate's atoms vibrate harmonically on a rigid slab, with imaginary modes and those under 50 cm⁻¹ raised to that, which understates the entropy of what is loosely bound.", "°C": [200, 300, 400], "forward": {"rev-vdW-DF2_zero_point_change_to_the_top_eV": -0.14, "rev-vdW-DF2_prefactor_over_the_top_at_300_°C_per_s": "4.3e+12", "log10_rate_constant_per_s": {"rev-vdW-DF2": [-1.2, 1.2, 3.0], "r²SCAN+rVV10": [-0.7, 1.7, 3.3], "optB88-vdW": [-2.1, 0.5, 2.4], "RPBE": [-3.9, -0.9, 1.1], "range": [3.2, 2.6, 2.2], "range_without_RPBE": [1.4, 1.2, 0.9]}}, "backward": {"rev-vdW-DF2_zero_point_change_to_the_top_eV": -0.01, "rev-vdW-DF2_prefactor_over_the_top_at_300_°C_per_s": "4.6e+12", "log10_rate_constant_per_s": {"rev-vdW-DF2": [5.5, 6.8, 7.7], "r²SCAN+rVV10": [6.9, 7.9, 8.6], "optB88-vdW": [4.6, 6.1, 7.1], "RPBE": [4.1, 5.6, 6.7], "range": [2.8, 2.3, 1.9], "range_without_RPBE": [2.3, 1.8, 1.5]}}}, "in_rev-vdW-DF2": {"apart": {"CH3CH*": "C to 2 Al", "CH3C*": "C to 2 Al and 1 Ru", "H*": "H to 1 Al"}, "along_the_path": {"before": {"eV_against_the_top_on_the_structures_mesh": -1.13, "parting_C1–H2_Å": 1.11, "bonded": "C to 2 Al"}, "top": {"eV_against_the_top_on_the_structures_mesh": 0.0, "parting_C1–H2_Å": 1.93, "bonded": "C to 2 Al and 1 Ru; H to 1 Al"}, "after": {"eV_against_the_top_on_the_structures_mesh": -0.55, "parting_C1–H2_Å": 3.39, "bonded": "C to 2 Al and 2 Ru; H to 1 Al; C to 1 Al"}}, "at_the_top": {"bonds_to_the_slab_Å": {"C1–Al(s)": [1.95, 2.3], "C1–Ru(s)": [2.11], "H2–Al(s)": [1.65]}, "own_bonds_Å": {"C1–C3": 1.51, "C3–H4": 1.12, "C3–H5": 1.12, "C3–H6": 1.1}, "bader_charge_e": -1.73, "bader_charges_e": {"C1": -1.09, "H2": -0.58, "C3": 0.01, "H4": -0.06, "H5": -0.05, "H6": 0.03}, "work_function_eV": {"clean": 3.36, "with_it": 3.5}, "d_band_centre_of_the_bonded_atoms_when_clean_eV": -1.24, "largest_move_of_a_slab_atom_Å": 0.24, "wavenumbers_cm-1": "590i 146 175 251 316 427 455 597 925 997 1069 1336 1361 1417 1669 2734 2802 2968", "structure_Å": "C1 0.00 0.00 1.02; H2 -1.66 -0.60 1.81; C3 0.66 -0.55 2.26; H4 0.72 -1.67 2.30; H5 1.72 -0.21 2.33; H6 0.17 -0.21 3.18; Ru(s) 0.17 -0.47 -1.04; Al(s) -1.98 -0.86 0.21; Al(s) -0.29 1.74 0.18"}}, "run_times": ["a search for a fragment's poses with the learned potential PET-MAD (90 atoms): 200 s on 16 vCPUs (AMD EPYC).", "a search for a step's saddles with the learned potential PET-MAD (90 atoms): 681 s on 16 vCPUs (AMD EPYC).", "rev-vdW-DF2 search for a saddle and its ends in our DFT code, with the learned potential PET-MAD choosing the steps, 2 runs (90 atoms): 436 to 905 s each on 16 vCPUs (AMD EPYC, Intel Xeon).", "rev-vdW-DF2 relaxation of a slab in our DFT code (84 atoms): 28 s on 16 vCPUs (AMD EPYC).", "rev-vdW-DF2 single point on a slab in our DFT code, with a search for lower electronic states, 3 runs (84 to 90 atoms): 19 to 241 s each on 16 vCPUs (AMD EPYC).", "r²SCAN+rVV10 single point on a slab in our DFT code, with a search for lower electronic states, 2 runs (84 to 90 atoms): 89 to 149 s each on 16 vCPUs (AMD EPYC).", "optB88-vdW single point on a slab in our DFT code, with a search for lower electronic states, 2 runs (84 to 90 atoms): 42 to 57 s each on 16 vCPUs (AMD EPYC).", "RPBE single point on a slab in our DFT code, with a search for lower electronic states, 2 runs (84 to 90 atoms): 21 to 33 s each on 16 vCPUs (AMD EPYC).", "searches for saddles and their ends with a learned potential, and not DFT (90 atoms): 18 s on one shared H100.", "rev-vdW-DF2 force constants of an adsorbate by finite differences in our DFT code (90 atoms): 574 s on 16 vCPUs (AMD EPYC)."]}